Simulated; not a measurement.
{"material": "amorphous Ti₇₀B₃₀", "family": "amorphous metals", "design": {"base": "Ti", "second": "B", "second_percent": 30, "third": null, "third_percent": 0, "fourth": null, "fourth_percent": 0}, "nominal_atomic_percent": {"B": 30.0, "Ti": 70.0}, "method": "One cell of this glass, which learned potentials quenched from the melt and DFT then relaxed. One cell's values scatter about the glass's. So fast a quench leaves more disorder than a real glass has, and the composition may really crystallise or unmix. VASP then calculated the cells in r²SCAN at one k-point, without spin. A cell counts as relaxed if no force is over 0.15 eV/Å. A learned potential proposes how the ions follow a strain, and directions in which it slides are pinned. That can leave one cell's modulus a fifth too high. The moduli are Voigt's averages, an upper bound. Neighbours are counted within the mean of their solid-angle shells (but within 0.4 Å of the sum of their covalent radii for a pair of B or P with B, Si, P or Ge), and their means are over the atoms. The mean bond length is over all those pairs. The check against measurements used each kind of bond's median instead, and not this mean. The formation energy is from the elements' crystals and molecules, whose runs had their own cutoff and k-meshes, with no correction.", "check_against_measurements": {"summary": "Against measurements on amorphous metals, this method's mean error, and its root-mean-square error in a change, were: density 3% high and 9% (31 cases); Young's modulus 9% low and 17% (58 cases, and 2 with no value). Over amorphous materials of all sorts, they were 1% high and 2% for 50 bond lengths, and 1% high and 13% for 53 coordination numbers. No formation energy or thermal conductivity was compared. Magnetisations were compared almost only for alloys rich in Fe, Co and Ni. The spins start parallel, so a dilute alloy can keep a moment here and really be no ferromagnet, as Co₄₅Y₅₅ did, with 0.12 T.", "properties": {"density": {"bar": "missed, with an error in a change of 9%, against a bar of 5.5% and 80% for predicting no change", "least_change_taken_as_resolved": "10%"}, "Young's modulus": {"bar": "missed, with an error in a change of 17% (20% among films), against a bar of 11% and 81% for predicting no change", "least_change_taken_as_resolved": "22%"}}}, "atoms_in_the_cell": {"B": 30, "Ti": 70}, "density_g_per_cm3": 4.489, "youngs_modulus_gpa": null, "mean_coordination": 11.58, "mean_bond_length_angstrom": 2.685, "formation_energy_ev_per_atom": -0.257, "bulk_modulus_gpa": null, "shear_modulus_gpa": null, "failures": [], "structure_from_the_learned_potential": {"cubic_cell_side_angstrom": 11.088, "positions_angstrom": {"B": [[8.046, 1.789, 1.423], [9.961, 6.133, 8.568], [7.64, 7.383, 10.835], [9.206, 4.618, 8.948], [3.013, 8.521, 8.799], [0.961, 10.5, 0.988], [4.585, 0.359, 0.575], [10.782, 9.331, 0.952], [9.663, 9.916, 8.348], [4.517, 9.547, 6.143], [10.557, 9.343, 2.802], [10.35, 9.877, 6.637], [5.259, 2.446, 3.271], [0.99, 1.149, 1.109], [1.878, 3.375, 6.287], [3.695, 9.789, 7.815], [6.724, 5.361, 4.164], [5.947, 7.616, 10.066], [0.504, 10.941, 6.075], [8.841, 1.314, 11.031], [3.03, 6.221, 3.254], [2.499, 4.431, 3.322], [2.373, 7.2, 4.545], [3.418, 0.542, 8.267], [3.145, 2.324, 9.086], [0.028, 4.873, 1.31], [10.707, 4.054, 4.543], [1.328, 4.026, 4.727], [6.438, 8.418, 0.446], [9.016, 5.463, 7.278]], "Ti": [[3.056, 5.181, 5.517], [5.26, 4.018, 8.89], [7.723, 1.435, 5.802], [0.268, 5.271, 10.107], [5.591, 11.044, 7.565], [9.631, 7.84, 7.151], [4.946, 6.99, 4.543], [7.541, 9.226, 9.433], [3.508, 9.249, 4.095], [1.339, 2.987, 10.765], [9.86, 3.061, 0.972], [8.896, 5.544, 0.08], [4.326, 7.325, 1.296], [3.974, 6.546, 9.443], [0.356, 1.969, 5.268], [9.437, 7.794, 4.107], [7.63, 3.437, 7.697], [10.05, 2.565, 9.475], [1.6, 8.282, 2.438], [1.123, 7.045, 8.392], [5.631, 8.183, 7.65], [3.155, 9.952, 1.369], [6.604, 9.221, 4.69], [9.325, 5.196, 2.916], [5.254, 0.616, 5.094], [9.991, 8.058, 9.964], [6.997, 0.014, 0.363], [1.362, 1.7, 7.877], [4.653, 9.573, 10.115], [5.125, 1.427, 9.769], [7.952, 9.926, 6.759], [2.383, 0.482, 10.428], [0.728, 3.007, 2.702], [10.633, 7.087, 1.422], [4.094, 2.452, 7.002], [9.939, 0.356, 1.846], [0.746, 5.878, 3.465], [0.766, 8.767, 5.159], [7.299, 3.743, 2.562], [7.156, 0.729, 3.176], [7.504, 6.775, 5.828], [8.54, 8.957, 1.483], [2.434, 4.436, 8.294], [5.683, 9.519, 2.197], [1.279, 0.057, 3.392], [8.621, 4.315, 5.354], [9.918, 0.924, 7.243], [5.734, 2.329, 1.107], [7.435, 6.251, 8.81], [4.257, 0.506, 2.896], [10.551, 10.95, 10.284], [2.783, 11.078, 6.047], [9.656, 10.656, 4.56], [3.137, 2.518, 4.427], [5.403, 5.537, 6.875], [1.114, 9.81, 8.084], [7.947, 0.814, 8.94], [0.117, 5.978, 5.907], [2.202, 5.505, 1.149], [3.013, 7.842, 6.645], [4.727, 4.694, 2.809], [9.316, 2.278, 3.649], [5.938, 3.459, 5.143], [10.805, 3.941, 7.332], [3.866, 3.94, 10.772], [3.121, 2.333, 1.609], [6.123, 5.597, 0.264], [6.987, 6.939, 2.546], [7.563, 3.243, 10.432], [1.618, 8.597, 10.716]]}}, "structure_relaxed_by_dft": {"cubic_cell_side_angstrom": 11.077, "positions_angstrom": {"B": [[8.157, 1.766, 1.404], [9.964, 6.1, 8.55], [7.499, 7.298, 10.901], [9.197, 4.602, 8.942], [2.871, 8.721, 8.889], [1.039, 10.466, 0.769], [5.186, 0.318, 1.221], [10.868, 9.334, 1.064], [9.587, 9.773, 8.182], [4.422, 9.759, 6.392], [10.536, 9.23, 2.843], [10.215, 9.8, 6.51], [5.313, 2.479, 3.361], [1.546, 0.942, 1.301], [1.807, 3.572, 6.246], [3.575, 9.945, 7.936], [7.025, 5.511, 4.033], [5.881, 7.535, 10.181], [0.391, 10.823, 5.877], [8.915, 1.365, 10.979], [3.074, 6.221, 3.145], [2.558, 4.46, 3.223], [2.506, 7.237, 4.455], [3.47, 0.852, 8.119], [3.003, 2.244, 9.128], [0.122, 4.905, 1.319], [10.756, 4.065, 4.403], [1.402, 4.043, 4.591], [6.481, 8.531, 0.458], [8.985, 5.44, 7.295]], "Ti": [[3.185, 5.22, 5.389], [5.6, 3.418, 9.043], [7.765, 1.513, 5.652], [0.307, 5.182, 10.067], [5.553, 0.042, 7.878], [9.495, 7.722, 6.981], [5.006, 6.989, 4.299], [7.494, 9.085, 9.354], [3.496, 9.314, 4.233], [1.422, 2.719, 10.807], [9.744, 3.25, 0.997], [8.895, 5.648, 0.044], [4.423, 7.35, 1.268], [3.759, 6.719, 9.696], [0.408, 1.991, 5.194], [8.906, 7.766, 4.106], [7.7, 3.487, 7.556], [10.14, 2.468, 9.451], [1.821, 8.323, 2.376], [1.136, 6.985, 8.397], [5.463, 8.245, 7.832], [3.246, 10.307, 1.16], [6.264, 9.294, 5.011], [9.355, 5.213, 2.88], [5.251, 0.862, 5.298], [9.967, 8.031, 9.898], [7.217, 11.027, 0.328], [1.333, 1.766, 7.733], [4.727, 9.493, 10.252], [4.686, 1.212, 10.243], [7.862, 9.99, 6.716], [2.21, 0.017, 9.795], [0.86, 2.969, 2.598], [10.658, 7.077, 1.442], [4.01, 2.748, 7.019], [10.176, 0.493, 1.664], [0.812, 5.93, 3.468], [0.671, 8.612, 5.028], [7.35, 3.713, 2.633], [7.03, 0.717, 3.086], [7.109, 6.573, 6.1], [8.595, 8.967, 1.472], [2.311, 4.442, 8.302], [5.728, 9.451, 2.376], [1.181, 10.979, 3.406], [8.713, 4.427, 5.292], [9.882, 0.868, 7.135], [5.902, 2.427, 1.084], [7.387, 6.151, 8.847], [3.97, 0.522, 3.183], [10.35, 10.784, 10.133], [2.673, 0.056, 6.058], [9.499, 10.59, 4.451], [3.228, 2.628, 4.496], [4.894, 5.553, 7.516], [0.871, 9.539, 7.903], [7.934, 0.829, 8.868], [0.338, 5.773, 5.954], [2.265, 5.502, 1.072], [3.104, 7.894, 6.622], [4.802, 4.722, 2.735], [9.391, 2.278, 3.558], [5.865, 3.904, 5.237], [10.656, 3.842, 7.282], [3.775, 3.945, 10.57], [3.353, 2.434, 1.626], [6.016, 5.374, 0.136], [7.008, 6.851, 2.179], [7.739, 3.28, 10.311], [1.604, 8.454, 10.74]]}}, "notes_on_the_results": {"why_null": "Values of youngs_modulus_gpa, bulk_modulus_gpa and shear_modulus_gpa that aren't known to be sound are left out."}, "run_times": ["melt and quench on the learned potential PET-MAD-S 1.6, 6 runs (100 atoms): 3,387 to 7,346 s each on 4 vCPUs (AMD EPYC, Intel Xeon).", "r²SCAN relaxation in VASP, 6 runs (100 atoms): 771 to 2,061 s each on 16 vCPUs (AMD EPYC, Intel Xeon).", "r²SCAN elastic constants in VASP, 6 runs (100 atoms): 1,174 to 2,127 s each on 16 vCPUs (AMD EPYC, Intel Xeon)."]}